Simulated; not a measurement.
{"formula": "PbHfO3", "space_group": "Pm-3m", "property": "lattice thermal conductivity", "of": {"temperature_K": 300}, "method": {"name": "harmonic phonons by finite displacements in r²SCAN", "program": "Our DFT code for the forces and phonopy 4.13 for the interpolation, with our own scripts for the force constants and sums", "known_error": "In our tests of r²SCAN, 11 of 136 crystals with a measured structure had an imaginary mode, and in 7 crystals whose lowest mode was at 20i to 73i cm⁻¹, VASP's lay within 9 cm⁻¹ of it."}, "notes": ["The vibrations are calculated without spin–orbit coupling, which can shift them with such heavy atoms.", "The remaining notes are on the crystal's structure and ground state.", "A real form can lie above another if it is made at high pressure or temperature. DFT can also misrank two forms, as r²SCAN puts rutile above anatase, and hcp Co above bcc.", "The gap in r²SCAN is typically 20 to 30% too narrow, by our tests.", "With spin–orbit coupling a gap in r²SCAN is usually too narrow, so it needn't be nearer the real one than the gap without."], "caution": "Some of these results are doubtful; see the notes after them.", "values": {"conductivity_W_per_m_K": null}, "structure": {"cell": {"a": 4.132}, "sites": [["Pb", "1a", 0, 0, 0], ["Hf", "1b", 0.5, 0.5, 0.5], ["O", "3c", 0, 0.5, 0.5]], "relaxed_in": "r²SCAN", "starting_structure": "a calculated one from the Materials Project"}, "ground_state": {"method": "r²SCAN", "program": "our DFT code", "energy_above_hull_meV_per_atom": 61, "magnetic_order": "none"}, "notes_on_the_results": {"notes": ["No conductivity was calculated, since the Boltzmann equation needs every phonon to be real.", "There are imaginary modes at 10 of the 10 wavevectors that were calculated. The lowest calculated mode is 171i cm⁻¹ at R. It has 100% of its kinetic energy on O. O moves furthest. So the crystal would distort at 0 K, unless zero-point motion prevents it. Heat can make such a structure stable, which harmonic phonons can't show.", "The remaining notes are on the crystal's structure and ground state.", "Another structure of this formula, one from the Materials Project in space group Pbam, lies 42 meV per atom below the crystal."]}, "run_times": {"this_property": ["Our DFT code, r²SCAN single point, 10 runs: from 6 s (5 atoms, 256 k-points) to 24 s (10 atoms, 128 k-points) on 4 vCPUs (AMD EPYC), summing to 2.9 min.", "Our DFT code, r²SCAN single point, 15 runs (20 atoms, 64 k-points): 11 to 15 s each on 16 vCPUs (AMD EPYC), summing to 3.4 min.", "Our DFT code, r²SCAN DFPT permittivity and Born charges with their ground state (5 atoms, 256 k-points, further k-points of its own for the field's response): 6 s on 4 vCPUs (AMD EPYC 9R45).", "phonopy, phonon spectrum and thermal properties from given force constants (5 atoms): 2 s on 4 vCPUs (AMD EPYC).", "phonopy, phonon density of states from given force constants (5 atoms): 4 s on 4 vCPUs (AMD EPYC).", "Together these used 66 vCPU-minutes."]}}